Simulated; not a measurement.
{"formula": "CrS2", "space_group": "P6_3/mmc", "property": "band gap", "method": {"name": "HSE06, without phonons or spin–orbit coupling", "program": "dft", "known_error": "In our tests on 44 magnetic insulators of 3d metals, HSE06 missed the measured gap, mostly an edge of absorption, by 0.7 eV on average, and was usually too wide."}, "notes": ["Whether the gap is direct is judged in the zone of the magnetic cell, which is 4 times as large as the crystal's primitive cell and folds its bands.", "HSE06 can open a false gap in a magnetic chalcogenide, pnictide or intermetallic compound of V, Cr, Fe, Co or Ni that is really a metal, or make a real gap far too wide: in one of our tests three times the measured one.", "The remaining notes are on the crystal's structure and ground state.", "r²SCAN+rVV10 can choose the wrong magnetic order, or give one to a crystal that really has none."], "caution": "The crystal's structure or ground state is in some doubt; see the notes after the results.", "structure": {"cell": {"a": 3.113, "c": 12.157}, "sites": [["Cr", "2b", 0, 0, 0.25], ["S", "4f", "1/3", "2/3", 0.1305]], "relaxed_in": "r²SCAN+rVV10", "starting_structure": "a calculated one from the Alexandria database"}, "values": {"band_gap_eV": 0.96, "gap_type": "indirect", "least_direct_gap_eV": 1.08}, "ground_state": {"method": "r²SCAN+rVV10", "program": "dft", "energy_above_hull_meV_per_atom": 179, "band_gap_eV": 0.7, "magnetic_order": "antiferromagnetic"}, "notes_on_the_results": {"notes": ["The remaining notes are on the crystal's structure and ground state.", "Another structure of this formula, one from the Materials Project in space group P-3m1, lies 58 meV per atom below the crystal.", "A non-collinear magnetic order, of which none was calculated, is likely to be lower.", "In its magnetic order, a distortion strains the crystal by up to 0.4%, which is averaged out in the structure that is given."]}, "run_times": {"this_property": ["HSE06 single point with band energies (24 atoms, 18 k-points, bands at 9 k-points, spin-polarised): 1.8 min on 16 vCPUs (AMD EPYC).", "PBEsol+U single point, 4 runs (24 atoms, 8 k-points, spin-polarised): 7 to 16 s each on 4 vCPUs (AMD EPYC), summing to 43 s.", "PBEsol+U search for the lowest filling of the orbitals (24 atoms, 8 k-points, spin-polarised, light settings): 12 s on 4 vCPUs (AMD EPYC).", "HSE06 single point (24 atoms, 18 k-points, spin-polarised): 43 s on 16 vCPUs (AMD EPYC).", "Together these used 44 vCPU-minutes."]}}